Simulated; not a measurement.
{"formula": "PdAuGa2", "space_group": "C2/m", "property": "orbital make-up of the electronic states", "method": {"name": "r²SCAN, with Löwdin's projections of the states", "program": "our DFT code", "known_error": "In our tests on 61 crystals, our DFT code and VASP agreed within 0.05 eV on a centre and 1 point on a share nine times in ten, but another choice of orbitals often changes a share by 10 to 60% of itself, and typically moves a centre by 0.1 eV, or by 0.3 for an early metal's d and 0.7 for a metal's p."}, "notes": ["Our DFT code projects the states on free atoms' orbitals, made orthogonal by Löwdin's method, and our own script averages over energy, so counts and shares are approximate.", "A shell's centre is the mean energy of the middle 80% of its filled states, over all its element's atoms, and its marks are the means around their 10% and 90% points. Its count includes its share of the bonds, so a formally empty shell has one too.", "Energies are from the Fermi level, and states are counted down to −12 eV, or −17 for Ga 4s and Ga 4p. A shell may have gaps between its marks, so its centre is a mean and needn't be a level. Weight in a distant band can pull a mark far out, and the centre too.", "Densities of states are of both spins, and are converged to about 5%, except beside narrow peaks and in dips. Those at the Fermi level are averaged over about 0.1 eV, so beside a steep edge they take in its tail.", "The rest of the states lies in shells that aren't named, such as most elements' outer s, or in no orbital, as between the atoms. Most metals' empty p shells aren't projected on, so their neighbours' counts and shares take in part of that weight.", "These states are calculated without spin–orbit coupling, which would split Au 5d."], "structure": {"cell": {"a": 6.222, "b": 4.139, "c": 5.447, "beta": 90.6}, "sites": [["Pd", "2a", 0, 0, 0], ["Au", "2c", 0, 0, 0.5], ["Ga", "4i", 0.3669, 0, 0.2344]], "relaxed_in": "r²SCAN", "starting_structure": "a calculated one from the Alexandria database"}, "values": {"filled_shells": {"Pd 4d": {"electrons_per_atom": 9.3, "centre_eV": -3.7, "lower_mark_eV": -5.8, "upper_mark_eV": -2.4}, "Au 5d": {"electrons_per_atom": 9.5, "centre_eV": -5.34, "lower_mark_eV": -6.8, "upper_mark_eV": -3.6}, "Ga 4s": {"electrons_per_atom": 1.3, "centre_eV": -6.4, "lower_mark_eV": -9.1, "upper_mark_eV": -1.5}, "Ga 4p": {"electrons_per_atom": 2.0, "centre_eV": -3.74, "lower_mark_eV": -7.7, "upper_mark_eV": -0.5}}, "states_at_the_fermi_level_per_eV_per_atom": 0.37, "mean_states_per_eV_per_atom_in_ranges_from_the_fermi_level": {"−1.5 to 0 eV": 0.31, "−0.3 to 0 eV": 0.35, "0 to 0.3 eV": 0.42, "0 to 1.5 eV": 0.34}, "shares_at_the_fermi_level_percent": {"Ga 4p": 57, "Pd 4d": 17, "Ga 4s": 11, "Au 5d": 8, "the rest": 8}, "states_at_the_fermi_level_per_eV_per_atom_of_its_element": {"Pd 4d": 0.24, "Au 5d": 0.12, "Ga 4s": 0.082, "Ga 4p": 0.42}}, "ground_state": {"method": "r²SCAN", "program": "our DFT code", "energy_above_hull_meV_per_atom": 69, "magnetic_order": "none"}, "notes_on_the_results": {"notes": ["Within 1.5 eV of the Fermi level the density of states, per eV and atom and averaged over about 0.1 eV, is highest (0.45) at +0.25 eV. Within 1.5 eV of the Fermi level it is lowest (0.25) at the upper end of that range."]}, "run_times": {"this_property": ["Our DFT code, r²SCAN single point with density of states (4 atoms, 700 k-points, 4,332-point k-mesh for the density of states): 13 s on 16 vCPUs (AMD EPYC)."]}}